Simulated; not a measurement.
{"formula": "TiTe3", "space_group": "P2_1/m", "property": "optical response and colour of a metal", "method": {"name": "r²SCAN+rVV10", "program": "dft", "known_error": "In our tests on 21 metals, its reflectance near 633 nm missed the measured one by 4 percentage points in the median, but by 19 to 28 in copper, TiN and AuAl₂, and in an earlier test by 38 in VN."}, "notes": ["The spectrum is that of independent particles, without local fields or spin–orbit coupling. The free electrons' damping isn't calculated, but taken as 0.1 eV. The transitions between bands are smeared by 0.1 eV, and their lifetimes, which would smooth peaks and dips, are left out.", "A reflectance is a flat surface's at normal incidence, and the colour is that of its mirror reflection in daylight. They and ε are means over polarisations. The film is free-standing and has that mean ε, and the sunlight is AM1.5G. The sphere is far smaller than the wavelength, and a value for a range is a mean over photon energy. The dip is the lowest clear local minimum from 390 to 750 nm, and its place is only rough.", "Local fields would change ε most for light polarised perpendicular to its layers.", "The lowest plasmon is taken as the first energy at which ε₁ rises through zero with an ε₂ under 2, or under 5 if that zero is sharp. The strongest peak of energy loss can lie far higher. Over 8 eV ε₁ often grazes zero, so the plasmon can be many eV wide, and another zero could have counted. Its energy hasn't been tested against measurement."], "values": {"unscreened_plasma_energy_of_free_electrons_eV": 3.62, "least_unscreened_plasma_energy_over_polarisations_eV": 0.81, "polarisation_of_plasmon_and_onset": "in the direction in which the crystal conducts best", "lowest_plasmon_eV": 17.38, "interband_onset_eV": null, "reflectance_percent": {"450 nm": 52, "550 nm": 47, "633 nm": 43, "650 nm": 43}, "permittivity_at_633_nm": {"ε1": 8.4, "ε2": 14}, "dip_in_reflectance": {"wavelength_nm": 630, "reflectance_percent": 43}, "interband_ε2": {"0.5 eV": 13, "0.75 eV": 16, "1 eV": 18, "1.25 eV": 19, "1.5 eV": 16, "2 eV": 14, "3 eV": 18, "5 eV": 5.2}, "colour_CIELAB": {"L*": 74, "a*": -2, "b*": -5, "C*": 6}, "sunlight_absorbed_by_an_opaque_piece_percent": 51, "daylight_through_a_10_nm_film_percent": 26, "width_of_hyperbolic_range_eV": 0.35, "absorption_of_a_small_sphere_in_water_um2_per_um3": {"400 to 700 nm": 10, "700 to 1350 nm": 4.9}, "mean_interband_ε2_from_800_to_2500_nm": 17}, "structure": {"cell": {"a": 5.885, "b": 3.749, "c": 9.993, "beta": 98.53}, "sites": [["Ti", "2e", 0.2145, 0.25, 0.3325], ["Te", "2e", 0.0676, 0.25, 0.8238], ["Te", "2e", 0.5949, 0.25, 0.8334], ["Te", "2e", 0.7338, 0.25, 0.4524]], "relaxed_in": "r²SCAN+rVV10", "starting_structure": "a calculated one from the Alexandria database"}, "ground_state": {"method": "r²SCAN+rVV10", "program": "dft", "energy_above_hull_meV_per_atom": 40, "magnetic_order": "none"}, "notes_on_the_results": {"notes": ["The free electrons' plasma energy is 3.62 eV (5.6 along a, 2.6 along b and 0.8 perpendicular to the ab plane). The plasmon is given for light polarised in the direction in which the crystal conducts best. That polarisation's ε₁ first rises through zero at 1.90 eV, but with an ε₂ of 20 that is too damped to count as a plasmon. The lowest zero that is sharp, or has little loss, is the plasmon at 17.38 eV.", "Up to 8 eV, the mean ε₂ of the transitions between bands has local peaks of 19 at 1.2 eV and 20 at 2.6 eV. For light polarised in the direction in which the crystal conducts best, the ε₂ of the transitions between bands is already over 1 at 0.3 eV, the lowest energy that is looked at, so no onset is given. A clear window, in which it stays under 1 just above the plasmon, is looked for only where the plasmon lies under 5 eV.", "At 633 nm, by axis, ε is 1.3 + 20i at 3° from a, 11 + 9.8i along b and 13 + 11i nearly perpendicular to the ab plane. Depending on the polarisation, the reflectance runs from 38 to 53%, a contrast of 15 points.", "The absorption of a small sphere of it in water has no strong, clear peak between 0.5 and 5 eV, but rises to 85 μm² per μm³ by 5 eV. The sphere's plasmon needs ε₁ near −3.5 and a small ε₂.", "From 0.3 eV, the lowest energy that is looked at, to 0.65 eV the crystal is hyperbolic: ε₁ is negative for one polarisation and positive for another, and in both larger in size than ε₂. The loss matters least at 0.44 eV, where ε is −133 + 56i along a and 13 + 4.4i perpendicular to the ab plane. Its upper end is set by the negative ε₁, and just beyond it ε is −33 + 35i along a."]}, "run_times": {"this_property": ["r²SCAN+rVV10 single point with independent-particle optics (8 atoms, 288 k-points, 70 empty bands): 16 min on 16 vCPUs (AMD EPYC)."]}}